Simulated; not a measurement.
{"material": "amorphous In₅₄Zn₃₉Ga₇ oxide", "family": "amorphous oxide semiconductors", "design": {"base": "In", "second": "Zn", "second_percent": 39, "third": "Ga", "third_percent": 7, "fourth": null, "fourth_percent": 0}, "nominal_atomic_percent": {"Ga": 3.04, "In": 23.43, "O": 56.62, "Zn": 16.92}, "method": "One cell of this glass, which learned potentials quenched from the melt and DFT then relaxed. One cell's values scatter about the glass's. Springs kept the hot anions from pairing. So fast a quench leaves more disorder than a real glass has, and the composition may really crystallise or unmix. VASP then calculated the cells in r²SCAN+rVV10 at one k-point, without spin. A cell counts as relaxed if no force is over 0.15 eV/Å. A learned potential proposes how the ions follow a strain or a field, and directions in which it slides are pinned. That can leave one cell's modulus a fifth too high. The moduli are Voigt's averages, an upper bound. Neighbours are counted within 1.32 times the cation's usual distance to its three nearest anions, and their means are over the cations. The mean bond length averages each kind of bond's median. The formation energy is from the elements' crystals and molecules, whose runs had their own cutoff and k-meshes, with no correction. The electrons' responses are plain r²SCAN's. The spectrum is of independent electrons on a finer mesh, with the empty bands raised by HSE06's shift. Tauc's line is fitted where α is 30,000 to 200,000 per cm, and no gap is given where it ends well below the cells' lowest transitions. The index is at 633 nm, from ε∞ in a finite field, with that spectrum's dispersion.", "check_against_measurements": {"summary": "Against measurements on dense films and bulk glasses of oxides and oxynitrides, this method's mean error, and its root-mean-square error in a change, were: density 1% low and 5% (45 cases); Young's modulus 18% low and 21% (29 cases); index 1% high and 3% (34 cases); dielectric constant κ 3% low and 37% (76 cases); Tauc gap 13% low and 23% (31 cases, and 1 with no value). Over amorphous materials of all sorts, they were 1% high and 2% for 50 bond lengths, and 1% high and 13% for 53 coordination numbers. No formation energy or thermal conductivity was compared.", "properties": {"density": {"bar": "met", "least_change_taken_as_resolved": "12%"}, "Young's modulus": {"bar": "missed, with an error in a change of 21% (23% among films), against a bar of 11% and 64% for predicting no change", "least_change_taken_as_resolved": "26%"}, "refractive index": {"bar": "missed, with an error in a change of 4.1% among films, against a bar of 3.5% and 19% for predicting no change", "least_change_taken_as_resolved": "7%"}, "dielectric constant κ": {"bar": "missed, with an error in a change of 37% (45% among films), against a bar of 15% and 90% for predicting no change", "least_change_taken_as_resolved": "57%"}, "mean bond length": {"bar": "missed, with an error in a change of 2.7% among films, against a bar of 2% and 22% for predicting no change", "least_change_taken_as_resolved": "4%"}, "mean coordination number": {"bar": "missed, with an error in a change of 13% (15% among films), against a bar of 10% and 69% for predicting no change", "least_change_taken_as_resolved": "17%"}}}, "atoms_in_the_cell": {"Ga": 3, "In": 23, "O": 56, "Zn": 17}, "density_g_per_cm3": 6.236, "youngs_modulus_gpa": 95.775, "mean_coordination": 4.86, "mean_bond_length_angstrom": 2.076, "formation_energy_ev_per_atom": -1.705, "bulk_modulus_gpa": 94.81, "shear_modulus_gpa": 35.962, "failures": [], "structure_from_the_learned_potential": {"cubic_cell_side_angstrom": 10.92, "positions_angstrom": {"Ga": [[6.738, 6.358, 2.952], [4.303, 9.669, 6.968], [5.882, 3.359, 3.586]], "In": [[0.255, 0.462, 1.789], [7.791, 4.019, 5.651], [1.527, 5.768, 9.986], [4.994, 6.189, 5.899], [1.805, 10.117, 9.543], [8.983, 9.073, 2.511], [2.625, 10.886, 4.379], [8.276, 7.122, 5.504], [9.058, 2.979, 1.991], [4.067, 7.362, 9.242], [3.937, 10.83, 1.382], [8.657, 1.052, 4.603], [2.314, 1.785, 6.983], [1.637, 8.013, 1.507], [10.12, 7.531, 8.177], [7.8, 2.208, 9.406], [3.929, 2.759, 9.764], [10.064, 4.149, 7.667], [5.492, 2.002, 6.992], [7.885, 10.346, 7.086], [9.14, 6.015, 10.876], [0.309, 3.054, 4.776], [0.612, 2.293, 10.031]], "O": [[9.43, 10.413, 5.705], [5.714, 4.139, 5.29], [1.01, 3.625, 6.858], [0.209, 9.366, 2.378], [3.251, 9.151, 8.392], [4.994, 4.525, 10.364], [0.076, 2.836, 1.087], [10.213, 1.671, 3.312], [4.821, 1.915, 3.433], [0.444, 4.795, 3.66], [7.78, 4.532, 10.072], [8.287, 8.268, 7.196], [8.658, 7.67, 9.779], [8.093, 5.513, 4.108], [0.342, 0.352, 10.645], [8.107, 0.044, 9.102], [0.094, 9.011, 9.293], [9.463, 2.787, 5.865], [9.809, 2.576, 8.949], [2.208, 1.189, 8.911], [10.534, 5.628, 9.141], [1.627, 9.683, 5.635], [0.419, 6.322, 0.877], [3.036, 5.664, 5.541], [7.665, 2.761, 3.671], [2.525, 6.365, 8.212], [5.648, 6.39, 7.88], [7.545, 10.646, 3.271], [2.477, 7.458, 3.29], [4.357, 10.07, 3.402], [8.726, 5.509, 6.846], [2.226, 0.804, 2.485], [7.554, 2.229, 0.677], [3.983, 0.466, 6.289], [6.803, 0.859, 5.782], [5.87, 10.308, 0.678], [2.032, 3.778, 9.971], [5.656, 1.48, 9.105], [9.127, 4.996, 1.723], [5.763, 8.215, 10.002], [3.952, 1.845, 0.665], [3.05, 6.766, 0.102], [7.767, 7.496, 1.786], [9.049, 10.538, 1.022], [5.964, 4.678, 2.288], [4.023, 8.211, 5.842], [2.664, 9.509, 0.44], [7.048, 3.31, 7.642], [6.281, 7.26, 4.618], [3.831, 3.193, 7.587], [9.635, 7.817, 4.071], [2.841, 4.451, 2.231], [5.975, 9.706, 7.734], [5.135, 7.149, 2.167], [0.23, 7.419, 6.41], [1.938, 1.862, 4.997]], "Zn": [[9.844, 5.977, 3.271], [6.35, 4.842, 8.783], [6.047, 10.443, 9.606], [5.806, 0.279, 4.09], [6.513, 3.962, 0.555], [7.315, 0.432, 1.41], [2.292, 5.619, 3.793], [9.598, 10.062, 10.13], [4.27, 8.128, 3.718], [6.131, 8.316, 0.94], [3.239, 2.564, 2.33], [2.585, 4.738, 7.172], [0.904, 4.495, 1.667], [2.137, 7.698, 6.308], [4.183, 5.587, 1.228], [10.791, 9.036, 5.262], [7.033, 7.757, 8.638]]}}, "structure_relaxed_by_dft": {"cubic_cell_side_angstrom": 10.895, "positions_angstrom": {"Ga": [[6.732, 6.321, 2.921], [4.299, 9.654, 6.941], [5.847, 3.311, 3.568]], "In": [[0.249, 0.461, 1.774], [7.764, 4.009, 5.628], [1.496, 5.785, 9.953], [4.976, 6.155, 5.893], [1.812, 10.1, 9.535], [8.975, 9.056, 2.511], [2.623, 10.871, 4.371], [8.239, 7.111, 5.488], [9.044, 2.973, 1.978], [4.058, 7.352, 9.224], [3.944, 10.825, 1.399], [8.641, 1.052, 4.59], [2.308, 1.786, 6.96], [1.647, 8.0, 1.503], [10.095, 7.507, 8.154], [7.774, 2.175, 9.389], [3.912, 2.765, 9.733], [10.006, 4.132, 7.664], [5.481, 2.031, 6.951], [7.879, 10.336, 7.078], [9.098, 6.046, 10.876], [0.31, 3.054, 4.774], [0.614, 2.289, 9.991]], "O": [[9.44, 10.416, 5.715], [5.675, 4.085, 5.288], [0.985, 3.607, 6.859], [0.224, 9.343, 2.387], [3.272, 9.157, 8.397], [4.972, 4.535, 10.334], [0.08, 2.821, 1.071], [10.198, 1.669, 3.308], [4.793, 1.858, 3.407], [0.438, 4.785, 3.653], [7.772, 4.548, 10.063], [8.292, 8.266, 7.166], [8.636, 7.701, 9.761], [8.075, 5.494, 4.101], [0.342, 0.344, 10.604], [8.091, 0.025, 9.098], [0.142, 8.921, 9.319], [9.433, 2.785, 5.85], [9.773, 2.545, 8.926], [2.223, 1.196, 8.892], [10.481, 5.611, 9.129], [1.627, 9.685, 5.651], [0.396, 6.325, 0.88], [3.03, 5.625, 5.532], [7.643, 2.744, 3.646], [2.507, 6.379, 8.181], [5.635, 6.384, 7.863], [7.54, 10.595, 3.278], [2.476, 7.439, 3.289], [4.342, 10.027, 3.404], [8.68, 5.51, 6.838], [2.212, 0.8, 2.476], [7.54, 2.225, 0.673], [3.984, 0.481, 6.26], [6.797, 0.861, 5.77], [5.857, 10.288, 0.685], [2.018, 3.795, 9.944], [5.643, 1.476, 9.07], [9.101, 4.986, 1.725], [5.748, 8.212, 9.975], [3.938, 1.852, 0.653], [3.024, 6.767, 0.097], [7.78, 7.462, 1.756], [9.04, 10.521, 1.027], [5.933, 4.647, 2.283], [4.018, 8.177, 5.836], [2.676, 9.502, 0.453], [7.053, 3.305, 7.626], [6.246, 7.224, 4.593], [3.817, 3.197, 7.575], [9.606, 7.806, 4.068], [2.829, 4.445, 2.221], [5.98, 9.673, 7.698], [5.137, 7.124, 2.13], [0.231, 7.391, 6.392], [1.956, 1.883, 4.968]], "Zn": [[9.833, 5.975, 3.262], [6.358, 4.845, 8.762], [6.009, 10.407, 9.58], [5.795, 0.236, 4.107], [6.492, 3.951, 0.545], [7.299, 0.432, 1.414], [2.29, 5.599, 3.786], [9.575, 9.983, 10.114], [4.284, 8.083, 3.704], [6.139, 8.308, 0.931], [3.199, 2.562, 2.321], [2.554, 4.729, 7.172], [0.893, 4.49, 1.658], [2.134, 7.676, 6.296], [4.173, 5.567, 1.201], [10.773, 9.018, 5.26], [7.013, 7.761, 8.597]]}}, "run_times": ["melt and quench on the learned potential PET-MAD-S 1.6 (with VASP's single points, to correct its pressure), 6 runs (97 to 99 atoms): 2,582 to 8,709 s each on 16 vCPUs (AMD EPYC, Intel Xeon).", "r²SCAN+rVV10 relaxation in VASP, 6 runs (97 to 99 atoms): 2,204 to 6,325 s each on 16 vCPUs (AMD EPYC, Intel Xeon).", "r²SCAN response to a field in VASP, 4 runs (97 to 99 atoms): 1,965 to 4,306 s each on 16 vCPUs (AMD EPYC, Intel Xeon).", "r²SCAN+rVV10 force constants in VASP, 4 runs (97 to 99 atoms): 1,420 to 3,662 s each on 16 vCPUs (AMD EPYC, Intel Xeon).", "r²SCAN+rVV10 elastic constants in VASP, 6 runs (97 to 99 atoms): 1,630 to 3,208 s each on 16 vCPUs (AMD EPYC, Intel Xeon).", "HSE06 levels in VASP, 4 runs (97 to 99 atoms): 342 to 750 s each on 16 vCPUs (AMD EPYC, Intel Xeon).", "r²SCAN optical spectrum in VASP, 4 runs (97 to 99 atoms): 1,664 to 2,313 s each on 16 vCPUs (AMD EPYC, Intel Xeon)."]}